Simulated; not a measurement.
{"property": "hyperfine couplings of a paramagnetic defect, as ESR and ENDOR would see them", "host": "4H-SiC", "formula": "SiC", "defect": "Ca on a site of Si", "symbol": "Ca_Si", "charge": 1, "spin_S": "3/2", "lies_on": "the quasi-cubic site of Si", "method": "Every coupling is calculated by DFT, and not measured, in the plane-wave PAW program VASP 6.6.1 (a patched build), with the tensors as in Szász, Hornos, Marsman and Gali (Phys. Rev. B 88, 075202). Each is under its method's name: the screened hybrid HSE06; DD-PBE0, an unscreened hybrid with a share of 1/ε∞ = 0.151 of exact exchange (with ε∞ from r²SCAN in our DFT code); the meta-GGA r²SCAN; or the GGA PBEsol. With less exact exchange a trapped carrier tends to spread further. The cell has 160 sites, on r²SCAN's lattice from our DFT code, with the Γ point alone, a cutoff of 400 eV and the PAW files C, Ca_sv_GW and Si_GW. The starting structure and the spin came from an earlier search over sites, shapes and spins, in r²SCAN and HSE06 in our DFT code. HSE06 relaxed it at that spin, aiming at forces under 0.05 eV/Å. Each method was then made self-consistent at that one structure and spin, from HSE06's orbitals. To show the one k-point's error, which is probably smaller in the hybrids, PBEsol was also run on a 2×2×2 Monkhorst–Pack mesh. The contact term includes VASP's perturbative term for the core's polarisation at C, which VASP finds with a GGA's potential in every method. It leaves out the frozen core's polarisation at Ca and Si. The calculation is scalar-relativistic, with no spin–orbit coupling, and so has no g shift and no orbital term. It has no vibrations either. Nuclear spins, moments and abundances are from EasySpin's table, after Stone (IAEA INDC(NDS)-0658 and 0650).", "lab_check": "For nuclei other than transition-metal guests' own, the method passed its check against 73 measured couplings of 45 centres: HSE06's median error in a coupling's size was 7%, with 65 within 30%. DD-PBE0's was 7%, r²SCAN's 10% and PBEsol's 19%. HSE06's median error in 16 measured quadrupole couplings' sizes was 8%, and 58 of 71 centres had the point group of their source's model. Signs weren't checked, and many of the measured values were read from abstracts or from others' tables. Another 8 measured centres have no finished calculation.", "known_error": "In tests in HSE06 on a few centres, the largest coupling of the atom with the most spin changed by up to 7% in a cell twice as large (5 centres, in SiC, AlN, Si₃N₄ and HfO₂), by up to 3% with a higher cutoff and finer grids (9 centres), and by under 1% when relaxed further (10). In the first two of those tests, weaker couplings changed by up to 11% and 6%. All of those were at the Γ point. For five more centres in smaller cells of InGaZnO₄, In₂O₃ and ZnO, three of them at a mean-value point, the higher cutoff and finer grids changed none by over 4%. In narrower gaps the spin reaches further, and the errors are larger: for Se⁺ in Si, in PBEsol, 512 sites on a mesh changed the nearest Si's coupling by about 20%, and a weaker one by over a factor of two. Each PAW file was tested on a few small radicals or free ions, against all-electron X2C in PySCF in the same functional, with the coupling's operator by our own code. Each isotope below has VASP's error in a for the worst test with s-like spin, and for the worst with pure p or d spin, whose a comes from polarisation alone, where there was such a test. Those errors are percentages of the all-electron HSE06 value, and a positive one lies on the side away from zero. With p or d spin, much of r²SCAN's and PBEsol's difference from HSE06 in a is this error in the core's treatment, so b and the atoms' spins compare the functionals more fairly. The field gradients weren't tested in that way. Quadrupole couplings of B, Zn, Ga, Ge and In may be somewhat off. Searching 47 defects again, with three times the random moves, found a state that was over 0.1 eV lower at 5 of their 154 stable charges (3%), all in oxides.", "definitions": "Couplings are for H = S·A·I, with the state's whole spin S, and include the sign of the isotope's magnetic moment. The isotropic part a is the contact term. The axial part b is half of the dipolar principal value of largest size, so an axial tensor has a + 2b along its axis and a − b across it. At g = 2, 28.0 MHz splits a line by 1 mT. Vzz is the electric field gradient's principal value of largest size, and η is |Vxx − Vyy|/|Vzz|. In the methods other than HSE06, b and Vzz are from the principal values whose axes lie nearest to HSE06's. An atom's spin is the net spin, in electrons, of all the space that is nearer to it than to any other atom, so a vacancy's is shared among its neighbours. The parts by angular momentum are those within its PAW sphere, which misses much of a diffuse orbital and can take in some of a neighbour's. Places are in Å from the defect's middle. They and the axes are in the Cartesian frame of the primitive cell below. A small v is a vacancy.", "notes": ["The search's lowest state has opposed spins, whose couplings one determinant can't give, so the state with those spins parallel is given by our choice.", "Another state, with Sz = 1/2, was relaxed too, and in HSE06 lies 0.01 eV below this one, which is too close to tell which is the ground state. That one has opposed spins, and so is a mixture of spin states, whose own energies usually lie further apart."], "structure_in_HSE06": {"in_words": "One Ca lies on a 4-fold site of Si, with 5 C at 2.24 to 2.98 Å.", "atoms_as_element_x_y_z_spin": ["Ca 0.00 0.00 0.00 0.22", "C -1.87 1.05 -0.64 0.43", "C -0.01 -2.15 -0.64 0.43", "C 1.87 1.07 -0.65 0.58", "C -0.02 -0.02 2.33 0.58"]}, "spin_on_all_atoms_by_element": {"HSE06": {"C": 2.71, "Ca": 0.22, "Si": 0.07}, "DD-PBE0": {"C": 2.67, "Ca": 0.22, "Si": 0.11}, "r²SCAN": {"C": 2.71, "Ca": 0.23, "Si": 0.06}, "PBEsol": {"C": 2.59, "Ca": 0.21, "Si": 0.2}, "PBEsol on the mesh": {"C": 2.59, "Ca": 0.22, "Si": 0.2}}, "isotopes": {"⁴³Ca": {"I": "7/2", "γ/2π_MHz/T": -2.869, "Q_barn": -0.0408, "natural_abundance_percent": 0.135, "tests_on_radicals": {"with s-like spin": {"all_electron_a_in_HSE06_MHz": -299, "VASP's_error_percent": {"HSE06": 2, "r²SCAN": 3, "PBEsol": 3}}, "VASP's_error_in_b_in_HSE06_percent": -3}}, "¹³C": {"I": "1/2", "γ/2π_MHz/T": 10.708, "natural_abundance_percent": 1.07, "tests_on_radicals": {"with s-like spin": {"all_electron_a_in_HSE06_MHz": 288, "VASP's_error_percent": {"HSE06": 1, "r²SCAN": 9, "PBEsol": 5}}, "with pure p spin": {"all_electron_a_in_HSE06_MHz": 83.2, "VASP's_error_percent": {"HSE06": 5, "r²SCAN": 40, "PBEsol": 19}}, "VASP's_error_in_b_in_HSE06_percent": 3}}, "²⁹Si": {"I": "1/2", "γ/2π_MHz/T": -8.465, "natural_abundance_percent": 4.6832, "tests_on_radicals": {"with s-like spin": {"all_electron_a_in_HSE06_MHz": -416, "VASP's_error_percent": {"HSE06": 1, "r²SCAN": -5, "PBEsol": 2}}, "with pure p spin": {"all_electron_a_in_HSE06_MHz": -145, "VASP's_error_percent": {"HSE06": 3, "r²SCAN": -15, "PBEsol": 8}}, "VASP's_error_in_b_in_HSE06_percent": -1}}}, "about_the_shells": "No symmetry was imposed on the runs. The approximate point group has those of the crystal's operations that keep the nearby atoms within 0.07 Å (0.2 Å in a flexible network, if its bonds match), and the main spins and their couplings within 15%, in HSE06 or on a mesh if one was run. Spins and tensors are averaged over it, since the supercell and its k-point often have less symmetry than the defect. Where they split like nuclei by more than that, the group found is too low. A shell is the nuclei of one element that lie about as far from the defect's middle and whose principal values match within about 5% of the largest, by symmetry or by chance. Its values are their mean, and its place, neighbours and axis are those of one of them. Only the defect's own atoms, those with the most spin and the most strongly coupled are given, and none that lies nearly as close to the defect's image in the next cell. The values are for one frozen structure, whose spin can be gathered on fewer atoms than ESR finds. A real centre that hops or tunnels between like distortions shows their average, and one on another of the host's sites may differ.", "approximate_point_group": "Cs", "shells": [{"nucleus": "⁴³Ca", "count": 1, "role": "the defect's own", "place_Å": "0.00 0.00 0.00", "from_the_nearest_atom_with_the_most_spin_Å": 2.25, "neighbours": "5 C at 2.24 to 2.98 Å", "spin_on_each_atom": {"HSE06": 0.216, "DD-PBE0": 0.219, "r²SCAN": 0.225, "PBEsol": 0.213, "PBEsol on the mesh": 0.217}, "spin_in_its_sphere_in_HSE06": {"s": -0.014, "p": 0.04, "d": 0.177}, "isotropic_a_MHz": {"HSE06": 5.66, "DD-PBE0": 4.73, "r²SCAN": -3.59, "PBEsol": 1.96, "PBEsol on the mesh": 1.1}, "axial_b_MHz": {"HSE06": 0.54, "DD-PBE0": 0.52, "r²SCAN": 0.49, "PBEsol": 0.58, "PBEsol on the mesh": 0.48}, "principal_values_in_HSE06_MHz": [6.73, 5.28, 4.97], "axis_of_b_in_HSE06": "0.05 0.03 1.00", "quadrupole_coupling_eQVzz/h_MHz": {"HSE06": -0.68, "DD-PBE0": -0.67, "r²SCAN": -0.65, "PBEsol": -0.49, "PBEsol on the mesh": -0.65}, "η_in_HSE06": 0.6}, {"nucleus": "¹³C", "count": 2, "role": "the one with the most spin in HSE06", "place_Å": "1.87 1.07 -0.65", "neighbours": "3 Si at 1.85 to 1.86 Å and 1 Ca at 2.25 Å", "spin_on_each_atom": {"HSE06": 0.58, "DD-PBE0": 0.544, "r²SCAN": 0.565, "PBEsol": 0.449, "PBEsol on the mesh": 0.456}, "spin_in_its_sphere_in_HSE06": {"s": 0.018, "p": 0.306}, "isotropic_a_MHz": {"HSE06": 17.2, "DD-PBE0": 14.7, "r²SCAN": 30.7, "PBEsol": 11.1, "PBEsol on the mesh": 11.3}, "core's_part_of_a_in_HSE06_MHz": -21.0, "axial_b_MHz": {"HSE06": 18.3, "DD-PBE0": 17.3, "r²SCAN": 18.5, "PBEsol": 14.1, "PBEsol on the mesh": 14.3}, "principal_values_in_HSE06_MHz": [53.8, -1.13, -1.11], "axis_of_b_in_HSE06": "0.82 0.48 -0.31"}, {"nucleus": "¹³C", "count": 2, "place_Å": "-0.01 -2.15 -0.64", "from_the_nearest_atom_with_the_most_spin_Å": 3.65, "neighbours": "3 Si at 1.83 to 1.85 Å and 1 Ca at 2.24 Å", "spin_on_each_atom": {"HSE06": 0.427, "DD-PBE0": 0.414, "r²SCAN": 0.41, "PBEsol": 0.375, "PBEsol on the mesh": 0.394}, "spin_in_its_sphere_in_HSE06": {"s": 0.013, "p": 0.232}, "isotropic_a_MHz": {"HSE06": 13.2, "DD-PBE0": 11.1, "r²SCAN": 19.9, "PBEsol": 9.05, "PBEsol on the mesh": 9.43}, "core's_part_of_a_in_HSE06_MHz": -16.0, "axial_b_MHz": {"HSE06": 13.9, "DD-PBE0": 13.5, "r²SCAN": 13.6, "PBEsol": 11.9, "PBEsol on the mesh": 12.5}, "principal_values_in_HSE06_MHz": [40.9, -0.74, -0.7], "axis_of_b_in_HSE06": "-0.03 0.95 0.32"}, {"nucleus": "²⁹Si", "count": 6, "place_Å": "1.57 -0.93 2.66", "from_the_nearest_atom_with_the_most_spin_Å": 1.86, "neighbours": "4 C at 1.86 to 1.89 Å", "spin_on_each_atom": {"HSE06": 0.002, "DD-PBE0": 0.003, "r²SCAN": -0.001, "PBEsol": 0.008, "PBEsol on the mesh": 0.007}, "spin_in_its_sphere_in_HSE06": {"s": -0.003, "p": -0.008, "d": 0.009}, "isotropic_a_MHz": {"HSE06": 9.3, "DD-PBE0": 8.25, "r²SCAN": 8.71, "PBEsol": 5.96, "PBEsol on the mesh": 5.93}, "axial_b_MHz": {"HSE06": 0.15, "DD-PBE0": 0.14, "r²SCAN": 0.2, "PBEsol": 0.13, "PBEsol on the mesh": 0.12}, "principal_values_in_HSE06_MHz": [9.6, 9.21, 9.09], "axis_of_b_in_HSE06": "-0.49 0.29 0.82"}, {"nucleus": "¹³C", "count": 3, "place_Å": "3.09 3.58 -0.53", "from_the_nearest_atom_with_the_most_spin_Å": 2.79, "neighbours": "4 Si at 1.87 to 1.90 Å", "spin_on_each_atom": {"HSE06": 0.052, "DD-PBE0": 0.054, "r²SCAN": 0.055, "PBEsol": 0.058, "PBEsol on the mesh": 0.055}, "spin_in_its_sphere_in_HSE06": {"s": 0.003, "p": 0.031}, "isotropic_a_MHz": {"HSE06": 5.34, "DD-PBE0": 4.84, "r²SCAN": 6.32, "PBEsol": 4.01, "PBEsol on the mesh": 3.92}, "core's_part_of_a_in_HSE06_MHz": -2.04, "axial_b_MHz": {"HSE06": 1.97, "DD-PBE0": 2.02, "r²SCAN": 2.07, "PBEsol": 2.01, "PBEsol on the mesh": 1.94}, "principal_values_in_HSE06_MHz": [9.29, 3.42, 3.33], "axis_of_b_in_HSE06": "0.61 0.79 -0.07"}, {"nucleus": "¹³C", "count": 2, "place_Å": "1.54 -0.91 4.55", "from_the_nearest_atom_with_the_most_spin_Å": 2.86, "neighbours": "4 Si at 1.88 to 1.89 Å", "spin_on_each_atom": {"HSE06": 0.053, "DD-PBE0": 0.056, "r²SCAN": 0.056, "PBEsol": 0.058, "PBEsol on the mesh": 0.054}, "spin_in_its_sphere_in_HSE06": {"s": 0.003, "p": 0.032}, "isotropic_a_MHz": {"HSE06": 4.83, "DD-PBE0": 4.33, "r²SCAN": 5.82, "PBEsol": 3.49, "PBEsol on the mesh": 3.52}, "core's_part_of_a_in_HSE06_MHz": -2.11, "axial_b_MHz": {"HSE06": 2.04, "DD-PBE0": 2.09, "r²SCAN": 2.15, "PBEsol": 2.1, "PBEsol on the mesh": 1.94}, "principal_values_in_HSE06_MHz": [8.9, 2.87, 2.72], "axis_of_b_in_HSE06": "0.35 -0.20 0.92"}, {"nucleus": "²⁹Si", "count": 4, "place_Å": "1.55 -2.73 0.10", "from_the_nearest_atom_with_the_most_spin_Å": 3.85, "neighbours": "4 C at 1.83 to 1.89 Å", "spin_on_each_atom": {"HSE06": 0.001, "DD-PBE0": 0.004, "r²SCAN": 0.001, "PBEsol": 0.008, "PBEsol on the mesh": 0.009}, "spin_in_its_sphere_in_HSE06": {"s": -0.003, "p": -0.005, "d": 0.008}, "isotropic_a_MHz": {"HSE06": 7.63, "DD-PBE0": 6.8, "r²SCAN": 6.96, "PBEsol": 5.18, "PBEsol on the mesh": 5.3}, "axial_b_MHz": {"HSE06": -0.2, "DD-PBE0": -0.22, "r²SCAN": -0.21, "PBEsol": -0.25, "PBEsol on the mesh": -0.23}, "principal_values_in_HSE06_MHz": [7.98, 7.68, 7.24], "axis_of_b_in_HSE06": "-0.49 0.87 0.03"}, {"nucleus": "¹³C", "count": 2, "place_Å": "1.54 -4.50 -0.53", "from_the_nearest_atom_with_the_most_spin_Å": 5.54, "neighbours": "4 Si at 1.86 to 1.90 Å", "spin_on_each_atom": {"HSE06": 0.061, "DD-PBE0": 0.064, "r²SCAN": 0.063, "PBEsol": 0.069, "PBEsol on the mesh": 0.064}, "spin_in_its_sphere_in_HSE06": {"s": 0.003, "p": 0.039}, "isotropic_a_MHz": {"HSE06": 3.05, "DD-PBE0": 2.94, "r²SCAN": 4.6, "PBEsol": 2.7, "PBEsol on the mesh": 3.87}, "core's_part_of_a_in_HSE06_MHz": -2.71, "axial_b_MHz": {"HSE06": 2.45, "DD-PBE0": 2.48, "r²SCAN": 2.51, "PBEsol": 2.46, "PBEsol on the mesh": 2.31}, "principal_values_in_HSE06_MHz": [7.95, 0.66, 0.54], "axis_of_b_in_HSE06": "-0.41 0.91 0.01"}], "zero_field_splitting": {"about": "It's for H = D(Sz² − S(S+1)/3) + E(Sx² − Sy²), and has only the electrons' magnetic dipole interaction, in one spin-polarised determinant. That leaves out spin–orbit coupling, which matters beside heavier atoms, or where two spins share one atom or a diatomic. It isn't corrected for spin contamination, which can change it by tens of per cent. A D or an E under about 150 MHz can be wholly the supercell's, and where E is near D/3, D's sign means little. Unless symmetry makes it zero, a small E beside a large D is rough, and is given only as a bound. It missed its check against 8 measured centres in diamond, SiC and h-BN: HSE06's median error in D's size was 42%, with 6 too large, and PBEsol's was 23%.", "D_MHz": {"HSE06": -271, "DD-PBE0": -213, "r²SCAN": -293, "PBEsol": -94}, "size_of_E_MHz": {"HSE06": 79, "DD-PBE0": 62, "r²SCAN": 90, "PBEsol": 27}}, "agreement_between_methods": {"about": "Each is against HSE06. The overlap is 1 − Σ|s − s′|/Σ(|s| + |s′|) over all atoms, and is 1 where their spins are the same. The counts and the mean are over the shells above that have a principal value of 5 MHz or more in HSE06, and the mean is of the changes' sizes, in the principal value whose axis lies nearest to that of HSE06's largest.", "DD-PBE0": {"overlap_of_the_atoms'_spins": 0.97, "shells_with_the_same_sign_of_a": "8 of 8", "same_strongest_shell": true, "mean_change_in_the_largest_principal_value_percent": 8}, "r²SCAN": {"overlap_of_the_atoms'_spins": 0.97, "shells_with_the_same_sign_of_a": "7 of 8", "same_strongest_shell": true, "mean_change_in_the_largest_principal_value_percent": 30}, "PBEsol": {"overlap_of_the_atoms'_spins": 0.88, "shells_with_the_same_sign_of_a": "8 of 8", "same_strongest_shell": true, "mean_change_in_the_largest_principal_value_percent": 25}}, "host_crystal": {"space_group": "P6_3mc", "primitive_cell_Å": ["3.0779 0.0000 0.0000", "-1.5390 2.6655 0.0000", "0.0000 0.0000 10.0772"], "supercell_matrix": [[0, 4, 0], [2, -1, -1], [-5, -2, 0]], "nearest_image_Å": 12.3}, "run_times": ["a rough start in PBEsol or PBEsol+U, an HSE06 relaxation, and the couplings in HSE06 and then in the three other methods, and in PBEsol on a mesh, in VASP (160 atoms): 4,693 s on 16 vCPUs (AMD EPYC).", "a rough start in PBEsol or PBEsol+U and an HSE06 relaxation of the other state, in VASP (160 atoms): 1,412 s on 16 vCPUs (Intel Xeon)."]}